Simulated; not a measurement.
{"formula": "La5Pt5Au2", "space_group": "C2/m", "property": "relaxed structure and formation energy", "method": {"name": "r²SCAN", "program": "our DFT code", "known_error": "On alloys and other crystals with few anions or none in our tests, it missed measured formation enthalpies by 0.05 eV per atom and volumes by 1.5% on average. Its competing phases and elements may have used any of our builds. Put on one zero, their energies agreed within 0.13 meV per atom in nine of ten, but about one magnetic run in fifty ended in another state."}, "notes": ["A learned potential took the relaxation's first steps, and DFT finished it. No distortion of lower symmetry was looked for, except any that an order of spins or orbitals brings, so the crystal may be unstable against one.", "The values with spin–orbit coupling rest on a further run, with no atom moved. All the others leave it out. In our tests on six compounds, our DFT code and VASP differed by 0.01 eV per atom on average in the coupling's effect on the formation energy.", "The hull is built from a list of measured and predicted phases of these elements, in the same method. Most of those were relaxed by a learned potential and then loosely by DFT, which in a few left the potential's cell as it was.", "In our tests the cohesive energies of 22 transition metals missed by 0.4 eV per atom on average, and a compound carries its elements' errors in proportion.", "The states at the Fermi level are averaged over about 0.1 eV.", "A label such as La1 counts that element's sites, in the structure's order.", "The formation energy is relative to double hcp La, fcc Pt and fcc Au.", "Our list of phases has no other structure of this formula, so none was compared."], "values": {"formation_energy_eV_per_atom": -1.111, "energy_above_hull_meV_per_atom": 46, "cohesive_energy_eV_per_atom": 5.69, "band_gap_eV": 0.0, "states_at_fermi_level_per_eV_per_atom": 0.56, "unenhanced_sommerfeld_coefficient_mJ_per_K2_per_mol_of_atoms": 1.33, "density_g_per_cm3": 11.59, "volume_Å3_per_atom": 24.64, "magnetic_order": "none", "formation_energy_with_spin_orbit_eV_per_atom": -1.08, "band_gap_with_spin_orbit_eV": 0.0, "states_at_fermi_level_with_spin_orbit_per_eV_per_atom": 0.57, "dimensions_of_bonding": 3, "is_polar": false, "nearest_neighbours_Å": {"Pt–Pt": 2.72, "Pt–Au": 2.77, "La–Pt": 2.99}, "neighbours": {"La1": "6 Pt (4 at 3.12 and 2 at 3.79 Å) and 4 Au at 3.14 Å", "La2": "7 Pt (4 at 2.99 to 3.03 and 3 at 3.45 to 3.56 Å), 3 Au (2 at 3.11 and 1 at 3.52 Å) and 2 La at 3.68 and 3.92 Å", "La3": "5 Pt (2 at 2.99, 2 at 3.00 and 1 at 3.11 Å), 1 Au at 3.25 Å and 4 La (1 at 3.68, 2 at 3.86 and 1 at 3.92 Å) [2 more Pt at 3.71 Å]", "Pt1": "2 Pt at 2.72 Å (180° apart) and 4 La at 3.03 Å", "Pt2": "1 Pt at 2.72 Å, 2 Au at 2.77 Å and 6 La (4 at 2.99 to 3.00 and 2 at 3.45 to 3.79 Å)", "Pt3": "1 Au at 2.80 Å and 7 La (5 at 2.99 to 3.12 and 2 at 3.56 Å)", "Au": "3 Pt (2 at 2.77 and 1 at 2.80 Å) and 6 La at 3.11 to 3.52 Å"}, "lowest_mixture_of_other_formulas": [{"formula": "LaPt", "space_group": "Cmcm", "share_of_atoms": 0.5, "formation_energy_eV_per_atom": -1.273, "structure_is_from": "the Materials Project"}, {"formula": "LaPtAu", "space_group": "Pnma", "share_of_atoms": 0.5, "formation_energy_eV_per_atom": -1.041, "structure_is_from": "our own calculations"}], "energy_above_that_mixture_meV_per_atom": 46}, "structure": {"cell": {"a": 15.59, "b": 4.13, "c": 11.407, "beta": 126.38}, "sites": [["La", "2a", 0, 0, 0], ["La", "4i", 0.1013, 0, 0.4224], ["La", "4i", 0.1916, 0, 0.8249], ["Pt", "2d", 0, 0.5, 0.5], ["Pt", "4i", 0.2836, 0, 0.3439], ["Pt", "4i", 0.4186, 0, 0.1183], ["Au", "4i", 0.3617, 0, 0.7474]], "relaxed_in": "r²SCAN", "before_relaxation": {"source": "a calculated one from the Alexandria database", "space_group": "C2/m", "cell": {"a": 15.727, "b": 4.167, "c": 11.379, "beta": 126.83}, "sites": [["La", "2a", 0, 0, 0], ["La", "4i", 0.1002, 0, 0.4211], ["La", "4i", 0.1922, 0, 0.8238], ["Pt", "2d", 0, 0.5, 0.5], ["Pt", "4i", 0.2833, 0, 0.3436], ["Pt", "4i", 0.4183, 0, 0.1199], ["Au", "4i", 0.3613, 0, 0.7471]]}}, "notes_on_the_results": {"notes": ["No lower state came from starting with parallel or opposed spins."]}, "run_times": {"relaxation_and_ground_state": ["The learned potential PET-MAD, first guess at the structure, which DFT may not use (12 atoms): 13 s on 4 vCPUs (AMD EPYC).", "Our DFT code, r²SCAN single point, 4 runs (12 atoms): from 25 s (160 k-points, light settings) to 47 s (144 k-points, light settings) on 4 vCPUs (Intel Xeon), summing to 2.3 min.", "Our DFT code, r²SCAN single point, 10 runs: from 9 s (12 atoms, 120 k-points, spin-polarised, light settings) to 74 s (24 atoms, 72 k-points, spin-polarised, light settings) on 16 vCPUs, summing to 4.3 min.", "Our DFT code, r²SCAN relaxation (12 atoms, 135 k-points, 6 steps): 32 s on 16 vCPUs (Intel Xeon).", "Our DFT code, r²SCAN single point with band energies (12 atoms, 180 k-points, bands at 225 k-points): 46 s on 16 vCPUs (Intel Xeon).", "Our DFT code, r²SCAN single point with density of states (12 atoms, 81 k-points, 648-point k-mesh for the density of states): 20 s on 16 vCPUs (Intel Xeon).", "Our DFT code, r²SCAN+SOC single point with density of states (12 atoms, 81 k-points, 648-point k-mesh for the density of states): 3.8 min on 16 vCPUs (Intel Xeon).", "Together these used 2.8 vCPU-hours."]}}